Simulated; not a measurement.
{"formula": "La3IrSn", "space_group": "Pnma", "property": "Mössbauer parameters", "of": {"nucleus": "119Sn"}, "method": {"name": "r²SCAN", "program": "dft", "known_error": "In our tests its isomer shifts missed 27 measured ones by 0.12 mm/s on average, and its splittings were typically a quarter off, and too large for tin(II)."}, "notes": ["The parameters are for atoms at rest. Velocities are for the γ ray of 23.87 keV. The splitting has the sign of eQVzz, for the excited level's tabulated quadrupole moment Q of −132 mb (Stone, IAEA, INDC(NDS)-0833, 2021).", "The isomer shift is against CaSnO₃ or SnO₂, from the density at the nucleus by a straight line that is fitted to the measured shifts of 27 sites. How well it ranks similar crystals hasn't been tested.", "Spin–orbit coupling is left out, which can move the gradients at and beside Ir and Sn. In our tests it moved some heavy elements' by next to nothing, and Bi's in Bi₂Se₃ by over half."], "values": {"sites": {"Sn": {"isomer_shift_mm_per_s": 1.89, "quadrupole_splitting_mm_per_s": -0.32, "Vzz_1e21_V_per_m2": 3.59, "asymmetry": 0.65, "Vzz_axis": "towards a neighbouring La"}}}, "structure": {"cell": {"a": 8.599, "b": 4.689, "c": 15.384}, "sites": [["La", "4c", 0.0232, 0.25, 0.1068], ["La", "4c", 0.1464, 0.25, 0.5076], ["La", "4c", 0.3135, 0.25, 0.7877], ["Ir", "4c", 0.1736, 0.25, 0.9419], ["Sn", "4c", 0.4062, 0.25, 0.1747]], "relaxed_in": "r²SCAN", "starting_structure": "a calculated one from the Alexandria database"}, "ground_state": {"method": "r²SCAN", "program": "dft", "energy_above_hull_meV_per_atom": 0, "magnetic_order": "none"}, "notes_on_the_results": {"notes": ["By Löwdin's projections, Sn's valence shell holds 1.42 s and 3.20 p electrons, of which the p orbital along the axis of Vzz holds 1.03 electrons, and the two across it 1.09 each on average. These counts move charge from anions to cations, so they compare only between sites with like neighbours, and to about 0.03 electron. In our tests an imbalance of under 0.2 electron followed the gradient poorly. In a few test crystals an s electron was worth about +3.6 mm/s of shift, and a p electron −0.4."]}, "run_times": {"this_property": ["r²SCAN single point with electric field gradients, 2 runs (20 atoms): 26 s (162 k-points) and 52 s (300 k-points) on 16 vCPUs (Intel Xeon).", "r²SCAN single point (20 atoms, 162 k-points): 67 s on 16 vCPUs (Intel Xeon).", "Together these used 39 vCPU-minutes."]}}